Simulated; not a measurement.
{"material": "amorphous Ta₀.₇Ga₀.₃O₂.₂ on Si", "family": "amorphous insulators on silicon, germanium and other cubic channels", "design": {"channel": "Si", "host": "Ta", "guest": "Ga", "share": 0.3, "nitrogen": 0}, "what": "one periodic stack of amorphous Ta₀.₇Ga₀.₃O₂.₂ and Si(001), with two interfaces", "formula": "Ga11Ta25O95Si88", "method": "A stack is periodic, with two abrupt interfaces on Si(001), and has no native oxide, interlayer, hydrogen or fixed charge. The insulator has just enough extra anions to take the electrons of the faces' cut bonds. The insulator was melted and quenched between the faces by the learned potential PET-MAD, with every mass set to 25 u, under restraints that keep the channel whole, its back bonds free of anions, the anions apart and the film unpolarised. Then r²SCAN relaxed it for up to about eight steps at one k-point, with the channel's inner planes held, and lined up the two sides by the potentials at their atoms. The insulator's edges are medians over 6 cells of the glass alone, which PET-MAD quenched and r²SCAN relaxed. They are from PBE0 with 1/ε∞ of exact exchange, in one snapshot of PET-MAD's zero-point and 300 K vibrations. The channel's edges are HSE06's at r²SCAN's lattice, with the valence edge raised as spin–orbit coupling raises r²SCAN's. The code is our DFT code, but for the channel's lattice and spin–orbit shift and the glass's ε∞, which are VASP's.", "check_against_measurements": {"summary": "This method failed its check, against internal photoemission from one group on 12 channels and photoemission from seven groups on silicon. Between channels, a change in the insulator's conduction edge over the channel's valence edge was 0.68 eV off (root mean square), where 0.5 was allowed and predicting no change gives 0.70. A change of insulator was 0.69 eV off for electrons, against 0.64, and 0.87 for holes, against 0.92. Without silica, both were about twice as far off as predicting no change. Against internal photoemission, the conduction edges of insulators other than silica lay 0.5 eV too low on silicon, on average, and 0.5 eV too high on germanium. Barriers for holes were 0.7 eV too high on average, and Al₂O₃'s and HfO₂'s on silicon 0.9 to 2.3 eV too high. Nine of the alloy channels weren't compared, SiGe among them. The channel's gap, which the barrier for electrons subtracts, is unchecked, as are the density, the permittivity and the bonds.", "properties": {}}, "caveats": ["The potential feels no long-range field, and it sets where the ions near the interface end up, and so the interface's dipole. Melting eight pairs again in r²SCAN moved their mean barriers by up to 0.7 eV, and the standard errors leave that out.", "A stack has a gap if r²SCAN gives it over 0.3 eV at its one k-point. The others are averaged in, and the mean is unsound if they are the majority.", "By our own rule, a cell is partly crystallised if its cations' strongest Bragg peak is over half a perfect crystal's. Glassy ones have 0.15 to 0.4 of it, and some lie between.", "The hybrid's gaps of these glasses can miss those of real films by about 2 eV either way. Silica's is 9.9 eV against a measured 8.9 (Afanas'ev and Stesmans, 2000)."], "against_photoemission": "This very pair wasn't compared. In the check's Ta₂O₅ on Si, the barrier for holes is 0.53 eV above one group's measured value. This design may miss by another amount.", "this_stack": {"electron_barrier_ev": 0.973, "hole_barrier_ev": 3.963, "r2scan_gap_at_one_k_point_ev": 0.948}, "mean_of_all_stacks": {"electron_barrier_ev": 0.828, "hole_barrier_ev": 4.109, "percent_with_a_gap": 90.0}, "partly_crystallised": false, "strongest_bragg_peak_of_the_cations": 0.219, "mean_atom_of_the_channel_faces": {"bonds_to_insulator_anions": 2.062, "bonds_to_insulator_cations": 0.0, "bonds_along_the_face": 0.0, "share_with_under_four_bonds": 0.0}, "largest_force_left_ev_angstrom": 0.336, "quench_ps": 14.1, "structure_from_learned_potential": {"lattice_angstrom": [[10.88, 0.0, 0.0], [0.0, 10.88, 0.0], [0.0, 0.0, 33.253]], "sites_fractional": [["Si", 0.9784, 0.9707, 0.4057], ["Si", 0.2794, 0.2695, 0.41], ["Si", 0.0188, 0.5301, 0.4072], ["Si", 0.2386, 0.7213, 0.4097], ["Si", 0.5323, 0.0162, 0.4112], ["Si", 0.7238, 0.2357, 0.4057], ["Si", 0.4924, 0.4666, 0.4053], ["Si", 0.7821, 0.7583, 0.4054], ["Si", 0.1271, 0.3742, 0.3716], ["Si", 0.3801, 0.1191, 0.3707], ["Si", 0.132, 0.8693, 0.369], ["Si", 0.3809, 0.618, 0.369], ["Si", 0.6221, 0.3652, 0.3612], ["Si", 0.8752, 0.1248, 0.3693], ["Si", 0.6305, 0.8705, 0.3696], ["Si", 0.8855, 0.6267, 0.3622], ["Si", 0.0015, 0.2512, 0.3291], ["Si", 0.2518, 0.0001, 0.3287], ["Si", 0.007, 0.7551, 0.3247], ["Si", 0.2496, 0.4981, 0.328], ["Si", 0.4931, 0.2417, 0.3249], ["Si", 0.7503, 0.9999, 0.3276], ["Si", 0.5007, 0.7498, 0.3285], ["Si", 0.7509, 0.4998, 0.3259], ["Si", 0.125, 0.125, 0.2863], ["Si", 0.375, 0.375, 0.2863], ["Si", 0.125, 0.625, 0.2863], ["Si", 0.375, 0.875, 0.2863], ["Si", 0.625, 0.125, 0.2863], ["Si", 0.875, 0.375, 0.2863], ["Si", 0.625, 0.625, 0.2863], ["Si", 0.875, 0.875, 0.2863], ["Si", 0.0, 0.0, 0.2454], ["Si", 0.25, 0.25, 0.2454], ["Si", 0.0, 0.5, 0.2454], ["Si", 0.25, 0.75, 0.2454], ["Si", 0.5, 0.0, 0.2454], ["Si", 0.75, 0.25, 0.2454], ["Si", 0.5, 0.5, 0.2454], ["Si", 0.75, 0.75, 0.2454], ["Si", 0.125, 0.375, 0.2045], ["Si", 0.375, 0.125, 0.2045], ["Si", 0.125, 0.875, 0.2045], ["Si", 0.375, 0.625, 0.2045], ["Si", 0.625, 0.375, 0.2045], ["Si", 0.875, 0.125, 0.2045], ["Si", 0.625, 0.875, 0.2045], ["Si", 0.875, 0.625, 0.2045], ["Si", 0.0, 0.25, 0.1636], ["Si", 0.25, 0.0, 0.1636], ["Si", 0.0, 0.75, 0.1636], ["Si", 0.25, 0.5, 0.1636], ["Si", 0.5, 0.25, 0.1636], ["Si", 0.75, 0.0, 0.1636], ["Si", 0.5, 0.75, 0.1636], ["Si", 0.75, 0.5, 0.1636], ["Si", 0.125, 0.125, 0.1227], ["Si", 0.375, 0.375, 0.1227], ["Si", 0.125, 0.625, 0.1227], ["Si", 0.375, 0.875, 0.1227], ["Si", 0.625, 0.125, 0.1227], ["Si", 0.875, 0.375, 0.1227], ["Si", 0.625, 0.625, 0.1227], ["Si", 0.875, 0.875, 0.1227], ["Si", 0.9933, 0.008, 0.0795], ["Si", 0.247, 0.2531, 0.0796], ["Si", 0.0008, 0.4966, 0.0814], ["Si", 0.2481, 0.7518, 0.084], ["Si", 0.5022, 0.9965, 0.0813], ["Si", 0.752, 0.2488, 0.0802], ["Si", 0.4995, 0.501, 0.08], ["Si", 0.7446, 0.7508, 0.0799], ["Si", 0.1223, 0.3781, 0.0357], ["Si", 0.3774, 0.1246, 0.042], ["Si", 0.123, 0.8756, 0.0443], ["Si", 0.3656, 0.6296, 0.0415], ["Si", 0.6321, 0.3778, 0.0399], ["Si", 0.8679, 0.1275, 0.0323], ["Si", 0.6138, 0.8682, 0.0356], ["Si", 0.8702, 0.6184, 0.0429], ["Si", 0.9713, 0.289, 0.9916], ["Si", 0.2601, 0.9863, 0.0044], ["Si", 0.0128, 0.7332, 0.0059], ["Si", 0.2243, 0.5346, 0.9976], ["Si", 0.5234, 0.2263, 0.0017], ["Si", 0.7167, 0.0078, 0.9924], ["Si", 0.4503, 0.7698, 0.9945], ["Si", 0.7586, 0.5048, 0.9887], ["O", 0.5582, 0.5421, 0.5718], ["Ga", 0.057, 0.8579, 0.6954], ["O", 0.5162, 0.2132, 0.628], ["O", 0.812, 0.5032, 0.8907], ["O", 0.9292, 0.7455, 0.8938], ["O", 0.3219, 0.5097, 0.8737], ["O", 0.0926, 0.0835, 0.5351], ["Ta", 0.5904, 0.3374, 0.9202], ["O", 0.3109, 0.7689, 0.4508], ["O", 0.8952, 0.1721, 0.7938], ["O", 0.1832, 0.755, 0.6789], ["O", 0.1107, 0.6316, 0.9882], ["O", 0.1225, 0.5906, 0.7445], ["O", 0.2973, 0.1027, 0.7569], ["O", 0.9793, 0.405, 0.7768], ["O", 0.7682, 0.3592, 0.5883], ["O", 0.4723, 0.2884, 0.9598], ["Ta", 0.736, 0.4573, 0.71], ["O", 0.4646, 0.2192, 0.8059], ["Ga", 0.3394, 0.8291, 0.5897], ["O", 0.5377, 0.0343, 0.7136], ["Ta", 0.825, 0.3387, 0.8027], ["Ta", 0.8868, 0.7802, 0.6113], ["O", 0.5302, 0.2033, 0.8875], ["O", 0.5668, 0.4691, 0.8814], ["O", 0.687, 0.2799, 0.8275], ["O", 0.756, 0.3296, 0.4419], ["Ga", 0.2088, 0.3909, 0.8665], ["O", 0.6807, 0.3871, 0.6633], ["Ga", 0.1574, 0.6339, 0.6389], ["O", 0.7249, 0.8785, 0.6166], ["O", 0.605, 0.8849, 0.5372], ["O", 0.9186, 0.2807, 0.858], ["O", 0.7476, 0.3378, 0.7489], ["Ta", 0.903, 0.3695, 0.9075], ["Ga", 0.3562, 0.9024, 0.8619], ["O", 0.7839, 0.1578, 0.6541], ["O", 0.7505, 0.4985, 0.5134], ["Ta", 0.685, 0.2496, 0.6223], ["O", 0.8938, 0.5139, 0.7029], ["O", 0.8803, 0.4118, 0.9726], ["O", 0.1285, 0.6253, 0.4219], ["Ta", 0.6109, 0.9644, 0.5867], ["O", 0.6944, 0.721, 0.8845], ["O", 0.3376, 0.8613, 0.5333], ["O", 0.9209, 0.8247, 0.6647], ["Ta", 0.0538, 0.4438, 0.7293], ["O", 0.1812, 0.0676, 0.9715], ["O", 0.9436, 0.8047, 0.9695], ["Ta", 0.8095, 0.7745, 0.9322], ["O", 0.9601, 0.9002, 0.5803], ["O", 0.0182, 0.0692, 0.8864], ["O", 0.9848, 0.2815, 0.6996], ["O", 0.7478, 0.6742, 0.444], ["Ta", 0.1598, 0.1119, 0.9166], ["O", 0.3552, 0.8857, 0.9843], ["Ga", 0.4462, 0.5933, 0.6109], ["O", 0.1797, 0.4977, 0.6726], ["O", 0.6346, 0.8151, 0.7468], ["Ta", 0.3388, 0.6362, 0.9114], ["O", 0.6629, 0.0589, 0.788], ["Ta", 0.3288, 0.2621, 0.7747], ["O", 0.7446, 0.9326, 0.9495], ["Ta", 0.3604, 0.1293, 0.6374], ["O", 0.6486, 0.453, 0.9594], ["O", 0.1847, 0.7053, 0.9088], ["O", 0.2326, 0.2098, 0.4529], ["Ta", 0.518, 0.6841, 0.7558], ["O", 0.6297, 0.1269, 0.4212], ["O", 0.0681, 0.0224, 0.6985], ["Ta", 0.9002, 0.0905, 0.8437], ["O", 0.9847, 0.2613, 0.4786], ["O", 0.4435, 0.9898, 0.6026], ["O", 0.1926, 0.8966, 0.6047], ["O", 0.5611, 0.6363, 0.8074], ["Ta", 0.0945, 0.0274, 0.5896], ["O", 0.0576, 0.4669, 0.8869], ["Ta", 0.5766, 0.1279, 0.8391], ["O", 0.4898, 0.9545, 0.4543], ["O", 0.7639, 0.641, 0.9636], ["O", 0.582, 0.503, 0.4421], ["O", 0.3236, 0.0115, 0.6752], ["O", 0.4984, 0.7589, 0.5978], ["O", 0.6794, 0.1184, 0.5796], ["O", 0.9266, 0.5028, 0.4444], ["O", 0.0104, 0.2531, 0.9443], ["Ga", 0.0534, 0.6392, 0.8824], ["O", 0.3142, 0.2754, 0.6646], ["Ga", 0.3758, 0.9854, 0.7272], ["O", 0.0006, 0.1103, 0.6276], ["O", 0.1068, 0.8248, 0.7496], ["Ga", 0.2416, 0.7039, 0.7298], ["O", 0.7801, 0.5121, 0.8151], ["O", 0.2907, 0.5138, 0.9551], ["O", 0.2371, 0.1365, 0.5987], ["Ta", 0.942, 0.1282, 0.6833], ["O", 0.2232, 0.2571, 0.8991], ["O", 0.9536, 0.939, 0.8181], ["Ta", 0.6729, 0.5791, 0.8551], ["O", 0.2691, 0.0024, 0.8961], ["O", 0.0398, 0.0207, 0.4476], ["Ga", 0.7263, 0.504, 0.5683], ["Ta", 0.0933, 0.147, 0.4817], ["O", 0.0656, 0.6801, 0.8279], ["O", 0.0096, 0.6577, 0.6127], ["Ta", 0.7539, 0.4998, 0.4593], ["Ta", 0.3358, 0.4229, 0.6935], ["O", 0.6193, 0.1204, 0.9832], ["O", 0.3804, 0.8179, 0.7434], ["O", 0.4629, 0.6972, 0.9523], ["O", 0.6241, 0.5832, 0.7243], ["O", 0.753, 0.2764, 0.9171], ["O", 0.2059, 0.3529, 0.7343], ["O", 0.5237, 0.6936, 0.5024], ["O", 0.4379, 0.5013, 0.6556], ["O", 0.2314, 0.8894, 0.8231], ["O", 0.2879, 0.6582, 0.6028], ["O", 0.8246, 0.034, 0.7175], ["Ta", 0.0849, 0.8329, 0.806], ["Ta", 0.4286, 0.8254, 0.4887], ["O", 0.4331, 0.3484, 0.7355], ["O", 0.8768, 0.8682, 0.4191], ["O", 0.3767, 0.592, 0.7325], ["O", 0.4828, 0.9863, 0.8401], ["O", 0.3838, 0.3725, 0.4208], ["O", 0.7658, 0.6715, 0.5764], ["Ta", 0.6756, 0.9846, 0.7405], ["Ga", 0.6007, 0.7096, 0.5538], ["O", 0.7452, 0.0613, 0.8609], ["O", 0.4071, 0.7514, 0.8749], ["O", 0.2289, 0.3239, 0.8159]]}, "structure_after_r2scan": {"lattice_angstrom": [[10.88, 0.0, 0.0], [0.0, 10.88, 0.0], [0.0, 0.0, 33.253]], "sites_fractional": [["Si", 0.9724, 0.9732, 0.4074], ["Si", 0.275, 0.2733, 0.411], ["Si", 0.0086, 0.5293, 0.4075], ["Si", 0.225, 0.72, 0.4091], ["Si", 0.5279, 0.023, 0.4105], ["Si", 0.7187, 0.2405, 0.41], ["Si", 0.4864, 0.4699, 0.4076], ["Si", 0.778, 0.7622, 0.4047], ["Si", 0.1217, 0.3752, 0.3724], ["Si", 0.376, 0.1243, 0.371], ["Si", 0.1257, 0.8735, 0.3697], ["Si", 0.376, 0.6204, 0.3705], ["Si", 0.6198, 0.3687, 0.364], ["Si", 0.8703, 0.1297, 0.3718], ["Si", 0.626, 0.8743, 0.37], ["Si", 0.8806, 0.6288, 0.362], ["Si", 0.9995, 0.2499, 0.3293], ["Si", 0.2509, 0.0001, 0.3288], ["Si", 0.0058, 0.755, 0.3247], ["Si", 0.248, 0.4977, 0.3285], ["Si", 0.4949, 0.2444, 0.3256], ["Si", 0.75, 0.0019, 0.3282], ["Si", 0.4988, 0.7495, 0.3287], ["Si", 0.7489, 0.4986, 0.3262], ["Si", 0.125, 0.125, 0.2863], ["Si", 0.375, 0.375, 0.2863], ["Si", 0.125, 0.625, 0.2863], ["Si", 0.375, 0.875, 0.2863], ["Si", 0.625, 0.125, 0.2863], ["Si", 0.875, 0.375, 0.2863], ["Si", 0.625, 0.625, 0.2863], ["Si", 0.875, 0.875, 0.2863], ["Si", 0.0, 0.0, 0.2454], ["Si", 0.25, 0.25, 0.2454], ["Si", 0.0, 0.5, 0.2454], ["Si", 0.25, 0.75, 0.2454], ["Si", 0.5, 0.0, 0.2454], ["Si", 0.75, 0.25, 0.2454], ["Si", 0.5, 0.5, 0.2454], ["Si", 0.75, 0.75, 0.2454], ["Si", 0.125, 0.375, 0.2045], ["Si", 0.375, 0.125, 0.2045], ["Si", 0.125, 0.875, 0.2045], ["Si", 0.375, 0.625, 0.2045], ["Si", 0.625, 0.375, 0.2045], ["Si", 0.875, 0.125, 0.2045], ["Si", 0.625, 0.875, 0.2045], ["Si", 0.875, 0.625, 0.2045], ["Si", 0.0, 0.25, 0.1636], ["Si", 0.25, 0.0, 0.1636], ["Si", 0.0, 0.75, 0.1636], ["Si", 0.25, 0.5, 0.1636], ["Si", 0.5, 0.25, 0.1636], ["Si", 0.75, 0.0, 0.1636], ["Si", 0.5, 0.75, 0.1636], ["Si", 0.75, 0.5, 0.1636], ["Si", 0.125, 0.125, 0.1227], ["Si", 0.375, 0.375, 0.1227], ["Si", 0.125, 0.625, 0.1227], ["Si", 0.375, 0.875, 0.1227], ["Si", 0.625, 0.125, 0.1227], ["Si", 0.875, 0.375, 0.1227], ["Si", 0.625, 0.625, 0.1227], ["Si", 0.875, 0.875, 0.1227], ["Si", 0.9943, 0.0089, 0.0801], ["Si", 0.248, 0.253, 0.0804], ["Si", 0.0019, 0.497, 0.0819], ["Si", 0.2489, 0.7521, 0.0845], ["Si", 0.5019, 0.9982, 0.0818], ["Si", 0.7521, 0.2493, 0.0804], ["Si", 0.5013, 0.4995, 0.0808], ["Si", 0.7458, 0.7513, 0.0809], ["Si", 0.1282, 0.3806, 0.0365], ["Si", 0.3808, 0.1298, 0.0422], ["Si", 0.1271, 0.8806, 0.0452], ["Si", 0.371, 0.6313, 0.0432], ["Si", 0.6363, 0.382, 0.0401], ["Si", 0.8729, 0.1311, 0.0327], ["Si", 0.618, 0.8714, 0.0373], ["Si", 0.8742, 0.6232, 0.0438], ["Si", 0.9772, 0.2944, 0.9934], ["Si", 0.2651, 0.9898, 0.006], ["Si", 0.019, 0.7368, 0.0085], ["Si", 0.2301, 0.5394, 0.9996], ["Si", 0.529, 0.2311, 0.0027], ["Si", 0.7215, 0.0119, 0.9953], ["Si", 0.4564, 0.7743, 0.9981], ["Si", 0.766, 0.5092, 0.9932], ["O", 0.5801, 0.5546, 0.5721], ["Ga", 0.0882, 0.8665, 0.6979], ["O", 0.5383, 0.2246, 0.627], ["O", 0.8225, 0.5126, 0.8936], ["O", 0.9369, 0.7523, 0.8953], ["O", 0.3327, 0.5276, 0.875], ["O", 0.1074, 0.0826, 0.5371], ["Ta", 0.6037, 0.3468, 0.9216], ["O", 0.2868, 0.7671, 0.4524], ["O", 0.9233, 0.19, 0.7936], ["O", 0.2189, 0.767, 0.6813], ["O", 0.1145, 0.6336, 0.9909], ["O", 0.1498, 0.6052, 0.7462], ["O", 0.3216, 0.1146, 0.7583], ["O", 0.0043, 0.4222, 0.7771], ["O", 0.7763, 0.3509, 0.5825], ["O", 0.4835, 0.2939, 0.9598], ["Ta", 0.7641, 0.4714, 0.7064], ["O", 0.485, 0.2288, 0.8079], ["Ga", 0.3646, 0.8491, 0.5899], ["O", 0.5639, 0.046, 0.7135], ["Ta", 0.8454, 0.3551, 0.8015], ["Ta", 0.9148, 0.7722, 0.6189], ["O", 0.5564, 0.2072, 0.8878], ["O", 0.5779, 0.4773, 0.8821], ["O", 0.7073, 0.2921, 0.825], ["O", 0.7436, 0.3325, 0.4479], ["Ga", 0.2222, 0.4061, 0.8684], ["O", 0.7093, 0.4035, 0.6593], ["Ga", 0.1944, 0.6468, 0.6417], ["O", 0.747, 0.8668, 0.6313], ["O", 0.6837, 0.8647, 0.5456], ["O", 0.9339, 0.2967, 0.8586], ["O", 0.772, 0.3573, 0.7472], ["Ta", 0.9167, 0.3778, 0.9094], ["Ga", 0.3817, 0.9213, 0.8643], ["O", 0.8034, 0.1813, 0.6616], ["O", 0.7457, 0.5428, 0.5161], ["Ta", 0.7073, 0.2488, 0.6218], ["O", 0.9243, 0.5256, 0.7017], ["O", 0.8905, 0.4177, 0.9756], ["O", 0.1172, 0.6242, 0.423], ["Ta", 0.6451, 0.938, 0.5944], ["O", 0.702, 0.7271, 0.8862], ["O", 0.354, 0.8807, 0.534], ["O", 0.9495, 0.8102, 0.673], ["Ta", 0.0801, 0.4594, 0.7299], ["O", 0.1888, 0.0711, 0.972], ["O", 0.953, 0.8077, 0.9712], ["Ta", 0.8181, 0.7796, 0.9351], ["O", 0.9757, 0.9042, 0.5892], ["O", 0.0487, 0.0873, 0.884], ["O", 0.0178, 0.2921, 0.7017], ["O", 0.7387, 0.6762, 0.4424], ["Ta", 0.183, 0.1279, 0.9179], ["O", 0.3596, 0.8875, 0.9865], ["Ga", 0.4754, 0.6094, 0.6124], ["O", 0.2099, 0.5089, 0.6748], ["O", 0.6641, 0.8281, 0.7493], ["Ta", 0.3489, 0.6494, 0.9146], ["O", 0.6894, 0.0693, 0.7873], ["Ta", 0.3504, 0.2742, 0.7767], ["O", 0.7508, 0.9361, 0.9529], ["Ta", 0.3843, 0.1353, 0.6377], ["O", 0.6628, 0.458, 0.9601], ["O", 0.1954, 0.7206, 0.914], ["O", 0.2257, 0.2123, 0.4537], ["Ta", 0.5493, 0.6951, 0.7562], ["O", 0.6249, 0.1294, 0.4248], ["O", 0.0934, 0.0309, 0.6965], ["Ta", 0.9267, 0.1055, 0.8426], ["O", 0.9804, 0.2619, 0.4852], ["O", 0.4713, 0.9918, 0.6062], ["O", 0.2134, 0.9059, 0.6064], ["O", 0.5846, 0.6445, 0.8077], ["Ta", 0.1085, 0.0325, 0.5911], ["O", 0.07, 0.4812, 0.8891], ["Ta", 0.6033, 0.1381, 0.8391], ["O", 0.4762, 0.9592, 0.4531], ["O", 0.7709, 0.6467, 0.9655], ["O", 0.5717, 0.5073, 0.4458], ["O", 0.3464, 0.0252, 0.6775], ["O", 0.5274, 0.772, 0.5948], ["O", 0.7114, 0.0962, 0.5904], ["O", 0.9154, 0.5027, 0.4448], ["O", 0.0204, 0.2619, 0.946], ["Ga", 0.0677, 0.6542, 0.8855], ["O", 0.3477, 0.2852, 0.6663], ["Ga", 0.4036, 0.9983, 0.7288], ["O", 0.0147, 0.1267, 0.6275], ["O", 0.1423, 0.8401, 0.7516], ["Ga", 0.2726, 0.7169, 0.7323], ["O", 0.8047, 0.5226, 0.8174], ["O", 0.2967, 0.5236, 0.9566], ["O", 0.2539, 0.1424, 0.6022], ["Ta", 0.9675, 0.1417, 0.6841], ["O", 0.2394, 0.2798, 0.904], ["O", 0.9769, 0.9516, 0.8178], ["Ta", 0.6903, 0.5853, 0.8574], ["O", 0.303, 0.0287, 0.8984], ["O", 0.0314, 0.0222, 0.4502], ["Ga", 0.7497, 0.5089, 0.5709], ["Ta", 0.09, 0.1484, 0.4833], ["O", 0.0949, 0.6991, 0.8317], ["O", 0.0483, 0.6636, 0.6161], ["Ta", 0.7444, 0.5079, 0.4614], ["Ta", 0.3656, 0.4327, 0.6948], ["O", 0.6234, 0.123, 0.9852], ["O", 0.4113, 0.8311, 0.7456], ["O", 0.4748, 0.7023, 0.9558], ["O", 0.6559, 0.5969, 0.7237], ["O", 0.7677, 0.2855, 0.9185], ["O", 0.2335, 0.369, 0.7363], ["O", 0.5236, 0.7146, 0.4997], ["O", 0.4657, 0.5198, 0.6575], ["O", 0.2518, 0.9142, 0.827], ["O", 0.3202, 0.6756, 0.605], ["O", 0.8584, 0.0385, 0.7189], ["Ta", 0.112, 0.8488, 0.8079], ["Ta", 0.4119, 0.8312, 0.4848], ["O", 0.4582, 0.3611, 0.7383], ["O", 0.8728, 0.8688, 0.421], ["O", 0.4057, 0.6045, 0.7342], ["O", 0.5126, 0.9937, 0.8408], ["O", 0.3787, 0.3753, 0.4236], ["O", 0.8046, 0.6572, 0.5905], ["Ta", 0.704, 0.9955, 0.7397], ["Ga", 0.618, 0.7057, 0.5463], ["O", 0.7724, 0.0766, 0.861], ["O", 0.418, 0.7689, 0.8796], ["O", 0.2507, 0.3324, 0.8187]]}, "definitions": "The barrier for holes is the channel's valence edge less the insulator's, and that for electrons is the insulator's conduction edge less the channel's. By our own rule, the glass's valence edge passes over one filled level for every 20 anions, which in oxides usually puts it 0.2 to 0.7 eV under the highest, and with nitrogen can put it further. Its conduction edge passes over up to as many empty levels that are spread over fewer than ten atoms.", "run_times": ["r²SCAN and HSE06 on the channel's crystal in our DFT code (8 atoms): 26 s on 16 vCPUs (Intel Xeon).", "melt, quench and vibrations of the glass with PET-MAD, 6 runs (96 atoms): 1,334 to 1,470 s each on 4 vCPUs (AMD EPYC).", "r²SCAN relaxation of the glass in our DFT code, 6 runs (96 atoms): 262 to 1,346 s each on 16 vCPUs (Intel Xeon).", "levels of the glass in our DFT code, once with HSE06 and twice with dielectric-dependent PBE0, 6 runs (96 atoms): 199 to 404 s each on 16 vCPUs (AMD EPYC).", "melt and quench of the insulator on the channel with PET-MAD, 10 runs (219 atoms): 536 to 1,409 s each on 16 vCPUs (AMD EPYC, Intel Xeon).", "r²SCAN relaxation of the stack in our DFT code, 10 runs (219 atoms): 137 to 430 s each on 16 vCPUs (AMD EPYC, Intel Xeon)."]}